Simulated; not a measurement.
{"formula": "CsBr", "space_group": "Pm-3m", "property": "the gap in a hybrid made for molecules, with unscreened exchange at long range", "method": {"name": "a long-range corrected hybrid, starting from the crystal as relaxed in r²SCAN+rVV10", "program": "dft", "settings": {"hybrid": "CAM-B3LYP"}, "run_in": "CAM-B3LYP", "as_run": ["The DFT code calculated the crystal as relaxed in r²SCAN+rVV10, with no atom moved, in CAM-B3LYP, which has 19% exact exchange at short range and 65% at long range, with parameters fitted to molecules."], "in_general": "CAM-B3LYP (Yanai et al., 2004) and LC-ωPBE (Vydrov and Scuseria, 2006) lack a crystal's screening. Spin–orbit coupling and zero-point motion are left out. Allowing for those, in our tests CAM-B3LYP's gaps were 1 to 3 eV too wide in semiconductors and main-group oxides, and LC-ωPBE's 4 to 5, reaching 5 and 7 with partly filled d shells. CAM-B3LYP was within about 1 eV in alkali halides and alkaline-earth fluorides. The DFT code gives the levels and the moments. Our own scripts find the band edges, taking levels between the k-mesh's points from a like hybrid of shorter range."}, "notes": ["The DFT code calculated the crystal as relaxed in r²SCAN+rVV10, with no atom moved, in CAM-B3LYP, which has 19% exact exchange at short range and 65% at long range, with parameters fitted to molecules."], "values": {"band_gap_by_CAM-B3LYP_in_eV": 8.64}, "structure": {"cell": {"a": 4.261}, "sites": [["Cs", "1a", 0, 0, 0], ["Br", "1b", 0.5, 0.5, 0.5]], "relaxed_in": "r²SCAN+rVV10", "starting_structure": "a measured one from the Crystallography Open Database"}, "notes_on_the_results": {"notes": ["Band gap (CAM-B3LYP): 8.64 eV, direct, at Γ. r²SCAN+rVV10's own gap is 5.29 eV, and direct."]}, "run_times": {"this_calculation": ["CAM-B3LYP single point (2 atoms, 54 k-points): 3 s on 16 vCPUs (Intel Xeon).", "The DFT code, double-range-separated hybrid single point with band energies (2 atoms, 54 k-points, bands at 3 k-points): 7 s on 16 vCPUs (AMD EPYC).", "Together these used 2.7 vCPU-minutes."]}}